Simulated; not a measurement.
{"formula": "AgRuO4", "space_group": "P-1", "property": "band gap", "method": {"name": "HSE06, without phonons or spin–orbit coupling", "program": "dft", "known_error": "In our one test on a magnet of a 4d or 5d metal HSE06's gap was about 2 eV wider than the measured one, and in 44 magnetic insulators of 3d metals it missed by 0.7 eV on average."}, "notes": ["HSE06's band edges were sought on its k-mesh, at points where the ground state's bands lie at or near their edges, and where its own levels pointed to a narrower gap. So a place that symmetry doesn't fix is usually taken from those bands, and is only rough.", "An atomic sphere holds only a third to three quarters of a 4d or 5d ion's spin.", "Coordinates of k are in the reciprocal axes of the conventional cell.", "The remaining notes are on the crystal's structure and ground state.", "r²SCAN can choose the wrong magnetic order, or give one to a crystal that really has none."], "caution": "Some of these results are doubtful; see the notes after them.", "structure": {"cell": {"a": 4.906, "b": 5.379, "c": 6.427, "alpha": 68.25, "beta": 74.35, "gamma": 88.49}, "sites": [["Ag", "2i", 0.146, 0.3538, 0.296], ["Ru", "2i", 0.2961, 0.0986, 0.832], ["O", "2i", -0.0021, 0.1627, 0.0928], ["O", "2i", 0.1991, 0.3788, 0.6229], ["O", "2i", 0.4252, 0.7666, 0.0898], ["O", "2i", 0.4381, -0.0006, 0.4131]], "relaxed_in": "r²SCAN", "starting_structure": "a calculated one from the Alexandria database"}, "values": {"band_gap_eV": 1.29, "gap_type": "indirect, but nearly direct", "valence_top_at": "near k = (−0.2, 0.37, 0.26)", "conduction_bottom_at": "near k = (−0.03, 0.32, 0.21)", "least_direct_gap_eV": 1.31, "least_direct_gap_at": "zone-boundary point k = (0, 0.5, 0.5)", "sizes_of_the_largest_moments_within_atomic_spheres_μB": {"Ru": 0.7, "O": 0.23}}, "ground_state": {"method": "r²SCAN", "program": "dft", "energy_above_hull_meV_per_atom": 49, "band_gap_eV": 0.38, "magnetic_order": "antiferromagnetic"}, "notes_on_the_results": {"notes": ["At their nearest, the two edges' k-points lie 0.25 Å⁻¹ apart.", "HSE06 can hold up moments and open a false gap in a compound of a 4d or 5d metal that is really a metal, as many ruthenates and molybdates are.", "The remaining notes are on the crystal's structure and ground state.", "Another structure of this formula, one from the Materials Project in space group I4_1/a, lies 32 meV per atom below the crystal.", "The ground state leaves out spin–orbit coupling, which is strong on Ru, and can change or remove the moments, and with them the order and any gap."]}, "run_times": {"this_property": ["HSE06 single point with band energies (12 atoms, 48 k-points, bands at 11 k-points, spin-polarised): 98 s on 16 vCPUs (Intel Xeon)."]}}